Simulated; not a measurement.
{"what": "The least recoil energy that knocks HfF₅ off a surface, as in sputtering and in the ion step of plasma atomic layer etching", "surface": "a rearranged form of fluorinated monoclinic HfO₂(-111), with F, then modified (O replaced by 2 F: 1 in the cell, or 0.8 per nm²)", "kick": "It's given to the group HfF₅, led by its Hf, with ligands that it shared with its neighbours, along the outward normal. All its atoms get the same velocity, whereas a real collision usually hits one. Of a recoil of the Hf alone, only 65% would be the motion of the group as a whole, so its threshold could be quite different.", "series": "Other records change the material, its ending, the modifier, its coverage, the kicked atoms or the angle.", "method": "Born–Oppenheimer molecular dynamics in plane-wave PAW DFT, with r²SCAN in VASP, a cutoff of 400 eV and no dipole correction. It has Γ alone, Gaussian smearing of 0.08 eV, whose free energy it follows, and the PAW files F, Hf_pv and O.", "search": "The kicked atoms are given one common velocity, and the rest start still, at 0 K. Velocity Verlet moves them on VASP's forces, with no thermostat and a time step that keeps each move under about 0.1 Å. As bonds stretch, the electrons are solved again from spin-polarised starts, and a lower state is taken. A trial near the threshold then goes back to about where that state became the lower. The energy that it still gains is added to the outward motion of the kicked atoms and their ligands. A trial ends once the leading atom has turned back, or has come clear, with whatever it carries, by 2.5 Å more than the covalent radii's sum and at least 4 Å, or by 0.8 Å less once it's over the whole slab and pulled by under 0.2 eV/Å. One that does neither in 1.6 ps or 700 steps, or that nears the slab's next image, counts as not leaving. One that is clear counts as leaving if it has energy to spare. That is its kinetic energy along the normal, less the binding that remains and the numerical drift of the total energy, of which a hot molecule, or one with atoms that weren't kicked, is charged only its rise's share. The binding comes from the slab and the fragment calculated apart, each neutral and as it stands. Kicks are tried until one that takes it off and one that doesn't lie within 6%. That assumes that a stronger kick never does less, which can fail where the atom runs into others or can take them with it. Where that seemed likely, a weaker kick was tried too.", "limits": "This is one site and one direction, and counts only the first flight. What leaves is taken to be neutral, and the electrons stay in their lowest state that was found. Their total spin is free to change, which a real flight may be too quick for, and would then cost more. There are no vibrations, which would spread the threshold, and no spin–orbit coupling, which would lower it for a heavy open-shell atom. It isn't the ion energy at which sputtering begins, since an ion passes on only part of its energy, and that has to be turned outwards.", "check_against_measurements": "Three thresholds in r²SCAN were checked against electron-beam damage. A threshold's largest part is the energy to free an atom, which was checked by 24 elements' cohesive energies, without zero-point or spin–orbit terms. In r²SCAN those are a mean of 0.36 eV (6%) off, and the differences between elements 0.51 eV (25%), of which 94% have the right sign. The three thresholds meet the marks that were set beforehand, and those differences miss theirs, of 20%. Neither check has a surface of this sort, so it's unchecked.", "slab": "Hf₃₆F₅₀O₄₇, over 131 Å². The slab was cut from the bulk crystal, with 3 trilayers, of which the lowest is held. Some of the top layer's O were each exchanged for two F, at places that were sought with the learned potential PET-MAD and ranked in r²SCAN+rVV10. That layer is an oxyfluoride, with about a quarter of the F below the surface. Its back has the same ending, which is held too. All that, and any count in its name, describes the surface as it was first made. A further search with nothing added, on learned potentials and then in DFT, found a rearranged form, which is the start here. Its energy against the first, in eV a cell, is -1.99 in r²SCAN+rVV10, -4.45 in RPBE and -2.62 in rev-vdW-DF2. Back bonds broken: 9 Hf–O and 16 Hf–F. New ones: 8 Hf–F and 11 Hf–O. Some F has gone into the slab, down to 4.9 Å under its top cation. A real surface needn't have this form. The modified layer is the lowest, in r²SCAN+rVV10 in our DFT code, of those that learned potentials proposed after 5,514 trial structures. A plasma leaves a layer that is less ordered, and often thicker. Its lattice is r²SCAN+rVV10's, from our DFT code. Its free atoms were relaxed in r²SCAN in VASP, to a largest force of 0.03 eV/Å.", "threshold_in_r²SCAN": {"eV": 10.1, "between_eV": [9.883, 10.43], "found": "where the spare energy vanishes, by interpolation", "the_Hf_leaves_just_above_it_as": "HfF₄"}, "the_kicked_atoms": {"about": "In r²SCAN, before the kick. Bonds are judged by distance, up to 1.25 times the covalent radii's sum, but none is counted between a compound's cations, and only one for an H on a non-metal. Bader's charges scatter by about 0.1 e between like atoms.", "kicked_mass_Da": 273.5, "depth_of_the_Hf_under_the_highest_atom_Å": 3.8, "bonds_to_the_rest_Å": {"Hf–O": [2.07, 2.3], "Hf–F": [2.51], "F–Hf": [2.01, 2.04, 2.04, 2.17]}, "bonds_within_the_group_Å": {"Hf–F": [1.85, 2.1, 2.12, 2.13, 2.38]}, "Bader_charges_e": {"the_kicked_Hf": 2.77, "the_whole_group": -0.75, "mean_of_the_atoms_that_hold_it": {"F": -0.79, "Hf": 2.69, "O": -1.3}}, "the_slab's_gap_on_these_k_points_eV": 5.0}, "frozen_removal_energy": {"about": "The energy to take the kicked atoms far away with every atom frozen, theirs and the slab's, as single points on the r²SCAN structure. The slab and the free atoms are each neutral, and each the lowest that a few starting spins led to. The other methods start from r²SCAN's electronic states, and only rVV10 has long-range dispersion. Nothing relaxes, so it's more than a desorption energy.", "eV": {"r²SCAN": 16.32, "r²SCAN+rVV10": 16.94, "PBEsol": 15.19, "RPBE": 12.77, "HSE06": 16.27}, "the_methods": "agree that it costs energy", "spread_eV": 4.17, "spread_%_of_r²SCAN's": 25.6, "moments_in_r²SCAN_μB": {"free HfF₅": 1, "the slab that is left": 1.0}}, "trials_in_r²SCAN": [{"kick_eV": 8.879, "outcome": "the Hf turned back", "after_fs": 286, "steps_calculated": 101, "highest_rise_of_the_group's_centre_Å": 2.21, "drift_of_the_total_energy_%_of_the_kick": 7.5}, {"kick_eV": 9.883, "outcome": "HfF₄ comes clear, but would fall back", "kicked_atoms_that_the_Hf_left_behind": ["F"], "after_fs": 861, "steps_calculated": 294, "highest_rise_of_the_group's_centre_Å": 6.22, "binding_that_remains_eV": 0.01, "spare_eV": -0.15, "drift_of_the_total_energy_%_of_the_kick": 21.9}, {"kick_eV": 10.43, "outcome": "HfF₄ leaves", "kicked_atoms_that_the_Hf_left_behind": ["F"], "after_fs": 561, "steps_calculated": 197, "highest_rise_of_the_group's_centre_Å": 5.53, "binding_that_remains_eV": 0.03, "spare_eV": 0.22, "drift_of_the_total_energy_%_of_the_kick": 12.2}, {"kick_eV": 11.0, "outcome": "HfF₄ leaves", "kicked_atoms_that_the_Hf_left_behind": ["F"], "after_fs": 563, "steps_calculated": 199, "highest_rise_of_the_group's_centre_Å": 6.14, "binding_that_remains_eV": 0.01, "spare_eV": 0.44, "drift_of_the_total_energy_%_of_the_kick": 11.5}, {"kick_eV": 17.49, "outcome": "HfF₅ comes clear, but would fall back", "after_fs": 390, "steps_calculated": 157, "highest_rise_of_the_group's_centre_Å": 6.11, "binding_that_remains_eV": 1.64, "spare_eV": -0.72, "gained_by_changes_of_spin_state_eV": 0.02, "drift_of_the_total_energy_%_of_the_kick": 4.7}, {"kick_eV": 18.45, "outcome": "HfF₅ leaves", "after_fs": 317, "steps_calculated": 134, "highest_rise_of_the_group's_centre_Å": 5.98, "binding_that_remains_eV": 1.42, "spare_eV": 0.53, "gained_by_changes_of_spin_state_eV": 0.03, "drift_of_the_total_energy_%_of_the_kick": 4.0}, {"kick_eV": 19.47, "outcome": "HfF₅ leaves", "after_fs": 261, "steps_calculated": 110, "highest_rise_of_the_group's_centre_Å": 5.72, "binding_that_remains_eV": 2.58, "spare_eV": 0.88, "gained_by_changes_of_spin_state_eV": 0.01, "drift_of_the_total_energy_%_of_the_kick": 3.4}, {"kick_eV": 23.14, "outcome": "HfF₅ leaves", "after_fs": 228, "steps_calculated": 100, "highest_rise_of_the_group's_centre_Å": 6.26, "kinetic_energy_along_the_normal_eV": 7.92, "binding_that_remains_eV": 2.51, "spare_eV": 5.08, "gained_by_changes_of_spin_state_eV": 0.02, "drift_of_the_total_energy_%_of_the_kick": 2.1}], "the_slowest_flight_that_left": {"about": "In r²SCAN, after the kick of 10.43 eV. The rise, the kinetic energy and the pull are along the normal, for the centre of mass of the kicked atoms with any ligands that hung on them, less any that have broken away. Their moment is that within the PAW spheres, which hold only part of it.", "columns": ["fs", "rise_Å", "kinetic_energy_eV", "the_cell's_potential_energy_eV", "pull_back_eV_per_Å", "moment_μB"], "rows": [[20.04, 0.52, 7.98, 1.74, 7.03, 0.0], [44.04, 1.02, 4.78, 2.74, 4.85, 0.0], [74.04, 1.51, 3.06, 5.96, 3.36, 0.0], [115.48, 2.02, 1.57, 5.93, 0.81, 0.0], [167.25, 2.52, 0.9, 6.77, 2.11, 0.0], [236.24, 3.0, 0.59, 6.51, 0.4, 0.0], [277.4, 3.51, 0.69, 6.88, -0.08, 0.0], [345.88, 4.01, 0.71, 7.53, 0.0, 0.0], [414.22, 4.5, 0.65, 6.5, 0.15, 0.0], [485.83, 5.0, 0.65, 7.09, -0.05, 0.0], [558.13, 5.51, 7.7, 0.03, 0.0]], "hardest_pull_eV_per_Å": 7.11, "at_a_rise_of_Å": 0.59, "as_HfF₄_comes_clear": {"angle_from_the_normal_deg": 20, "kinetic_energy_of_its_sideways_motion_eV": 0.08, "kinetic_energy_of_its_rotation_and_vibration_eV": 1.07, "kinetic_energy_of_the_slab_eV": 1.99, "largest_move_of_an_atom_of_the_slab_Å": 0.91}}, "tests_of_the_method": {"The frozen removal energy in r²SCAN on a shifted 2×2 mesh": {"eV": 16.33, "difference_eV": 0.02, "difference_%": 0.1}, "The frozen removal energy in r²SCAN with harder or semicore PAW files at 600 eV": {"eV": 16.17, "difference_eV": -0.14, "difference_%": -0.9}}, "structure": {"about": "In Å, with atoms counted from 0.", "cell": [[11.87, 0.0, 0.0], [-4.945, 11.033, 0.0], [0.0, 0.0, 27.1]], "symbols": ["F", "F", "F", "F", "F", "F", "F", "F", "F", "F", "F", "F", "F", "F", "F", "F", "F", "F", "Hf", "Hf", "Hf", "O", "O", "O", "Hf", "Hf", "Hf", "Hf", "Hf", "Hf", "F", "F", "F", "Hf", "Hf", "Hf", "F", "F", "F", "O", "O", "O", "O", "O", "O", "O", "O", "O", "O", "O", "O", "O", "O", "O", "O", "O", "O", "Hf", "Hf", "Hf", "O", "O", "O", "Hf", "Hf", "Hf", "Hf", "Hf", "Hf", "O", "O", "O", "Hf", "Hf", "Hf", "O", "O", "O", "O", "O", "O", "O", "O", "O", "O", "O", "O", "F", "Hf", "Hf", "Hf", "F", "Hf", "Hf", "Hf", "Hf", "Hf", "Hf", "O", "Hf", "Hf", "Hf", "F", "O", "F", "O", "F", "F", "F", "F", "F", "O", "F", "F", "F", "F", "F", "F", "O", "F", "F", "F", "F", "F", "F", "O", "O", "F", "O", "F", "F", "F", "F"], "positions": [[-1.868, 9.308, 2.0], [3.736, 5.632, 2.0], [9.338, 1.95, 2.002], [0.893, 5.012, 2.549], [6.496, 1.331, 2.55], [7.156, 8.689, 2.55], [2.478, 2.904, 2.79], [3.136, 10.257, 2.793], [8.741, 6.584, 2.793], [-0.059, 2.375, 2.91], [6.208, 6.051, 2.912], [0.603, 9.726, 2.913], [7.902, 3.656, 3.112], [2.297, 7.333, 3.113], [-3.308, 11.009, 3.113], [10.588, 0.273, 3.436], [4.982, 3.952, 3.436], [-0.624, 7.63, 3.437], [-1.566, 9.832, 3.786], [9.644, 2.478, 3.787], [4.039, 6.155, 3.787], [4.238, 0.622, 3.831], [-1.368, 4.301, 3.831], [4.898, 7.978, 3.832], [0.721, 3.875, 4.045], [6.986, 7.552, 4.046], [6.326, 0.195, 4.047], [3.796, 2.488, 4.232], [4.457, 9.844, 4.234], [-1.809, 6.166, 4.234], [2.743, 4.551, 4.499], [8.348, 0.873, 4.5], [-2.862, 8.229, 4.502], [1.144, 7.705, 4.713], [6.749, 4.027, 4.713], [0.484, 0.349, 4.714], [1.806, 2.053, 4.871], [8.072, 5.729, 4.874], [2.467, 9.407, 4.875], [5.873, 2.157, 4.941], [0.267, 5.835, 4.941], [6.533, 9.512, 4.942], [-0.677, 2.062, 5.205], [5.588, 5.74, 5.205], [-0.017, 9.419, 5.206], [8.494, 3.226, 5.455], [2.889, 6.904, 5.455], [-2.716, 10.583, 5.456], [4.456, 10.258, 6.171], [3.805, 2.867, 6.205], [-1.796, 6.591, 6.16], [6.607, 0.192, 6.482], [0.977, 3.839, 6.466], [7.245, 7.56, 6.519], [0.86, 7.616, 6.788], [0.212, 0.282, 6.784], [6.468, 3.928, 6.809], [5.528, 1.941, 7.025], [6.136, 9.335, 7.1], [-0.114, 5.626, 7.033], [4.24, 0.421, 7.288], [4.838, 7.771, 7.252], [-1.39, 4.079, 7.276], [0.366, 9.64, 7.271], [5.951, 5.993, 7.31], [-0.321, 2.274, 7.24], [-2.669, 10.871, 7.527], [2.903, 7.15, 7.518], [8.53, 3.514, 7.514], [-1.536, 9.043, 7.578], [9.611, 1.7, 7.563], [4.009, 5.319, 7.552], [8.372, 0.077, 7.774], [2.677, 3.81, 7.76], [-2.881, 7.518, 7.734], [2.372, 9.191, 8.082], [1.715, 1.858, 8.081], [8.046, 5.545, 7.978], [7.208, 1.938, 8.3], [-3.938, 9.336, 8.24], [1.57, 5.565, 8.231], [5.121, 10.246, 8.611], [2.664, -0.043, 9.587], [8.771, 3.685, 9.621], [3.227, 7.186, 9.547], [2.395, 3.71, 9.819], [-3.25, 7.42, 9.759], [0.777, 7.489, 9.88], [2.197, 8.983, 10.259], [7.85, 5.592, 10.098], [1.528, 1.648, 10.242], [6.365, 8.7, 10.407], [4.433, 3.363, 11.028], [5.164, 10.674, 10.64], [-5.298, 8.911, 14.044], [-3.478, 9.409, 10.52], [7.572, 1.994, 10.418], [1.861, 5.676, 10.578], [9.598, 1.563, 10.978], [-1.549, 3.475, 11.312], [4.889, 7.101, 10.898], [-0.714, 11.058, 11.383], [6.671, 6.058, 11.641], [0.208, 0.065, 10.264], [4.482, 2.816, 8.671], [6.014, 6.361, 9.307], [-0.329, 2.579, 9.307], [-1.194, 6.459, 8.538], [-1.457, 9.109, 11.03], [-3.962, 8.604, 12.305], [-0.136, 4.824, 10.46], [3.009, 11.04, 9.864], [-3.825, 3.194, 11.963], [1.593, 4.898, 12.28], [-2.475, 5.362, 11.408], [-1.456, 3.622, 13.155], [0.286, 2.467, 11.632], [6.318, 3.888, 10.151], [3.211, 1.839, 11.316], [1.085, 9.896, 11.669], [-0.565, 11.126, 13.23], [-6.589, 7.676, 12.797], [5.015, 3.501, 12.789], [-9.641, 7.396, 11.762], [-6.793, 9.312, 15.11], [5.678, 1.522, 10.892], [3.932, 5.345, 11.075], [-6.05, 10.322, 12.531], [4.026, 9.029, 11.007], [-4.088, 10.224, 14.635], [-4.594, 7.359, 14.836], [-2.868, 10.852, 11.932], [0.418, 10.121, 9.34]], "held_atoms": [0, 1, 2, 3, 4, 5, 6, 7, 8, 9, 10, 11, 12, 13, 14, 15, 16, 17, 18, 19, 20, 21, 22, 23, 24, 25, 26, 27, 28, 29, 30, 31, 32, 33, 34, 35, 36, 37, 38, 39, 40, 41, 42, 43, 44, 45, 46, 47], "kicked_atoms": [99, 115, 114, 116, 110, 112], "direction_of_the_kick": [0, 0, 1], "moves_of_over_0.2_Å_by_the_end_of_the_trial_at_10.43_eV": {"O 62": [0.0, 0.0, 0.24], "O 83": [-0.38, -0.03, -0.03], "F 87": [-0.08, -0.01, 0.21], "Hf 89": [-0.07, -0.08, 0.27], "F 91": [-0.09, -0.13, -0.17], "Hf 93": [-0.21, 0.17, 0.06], "Hf 94": [-0.32, -0.03, -0.06], "O 98": [-0.43, -0.05, 0.25], "Hf 99": [-1.08, -0.44, 5.71], "F 102": [-0.04, 0.3, 0.11], "F 104": [0.07, 0.21, -0.05], "O 105": [-0.1, -0.26, 0.12], "F 106": [0.16, -0.09, 0.13], "F 108": [-0.17, 0.03, 0.26], "F 110": [-3.51, -3.33, 6.58], "F 112": [0.08, 0.42, 3.85], "F 113": [-0.63, -0.02, -0.38], "F 114": [-0.37, -0.21, 0.34], "F 115": [0.39, -0.91, 2.9], "F 116": [-1.89, 1.09, 7.15], "F 117": [0.18, -0.05, 0.89], "F 121": [-0.3, -0.12, 0.12], "F 122": [-0.46, 0.04, -0.02], "F 124": [-0.35, 0.01, -0.12], "F 129": [-0.24, -0.09, -0.15], "F 130": [-0.37, -0.12, -0.2], "F 131": [-0.2, 0.08, -0.05], "F 132": [-0.13, -0.15, 0.16]}}, "run_times": ["r²SCAN relaxation in VASP (133 atoms): 750 s on 32 vCPUs (AMD EPYC).", "single point in VASP (r²SCAN), 13 runs (127 to 133 atoms): 202 to 1,504 s each on 32 vCPUs (AMD EPYC, Intel Xeon).", "single points of a free atom or molecule in VASP, in several spin states (r²SCAN), 9 runs (5 to 6 atoms): 161 to 733 s each on 16 vCPUs (AMD EPYC).", "a leg of a r²SCAN trajectory in VASP, 42 runs (133 atoms): 567 to 8,355 s each on 32 vCPUs (AMD EPYC, Intel Xeon).", "single points in VASP (r²SCAN, r²SCAN+rVV10, PBEsol, RPBE), 2 runs (127 to 133 atoms): 213 to 912 s each on 32 vCPUs (Intel Xeon).", "single points of a free atom or molecule in VASP, in several spin states (r²SCAN, r²SCAN+rVV10, PBEsol, RPBE) (6 atoms): 547 s on 16 vCPUs (AMD EPYC).", "r²SCAN single point in VASP, with Bader's charges by critic2 (133 atoms): 191 s on 32 vCPUs (Intel Xeon).", "single points in VASP (r²SCAN, HSE06), 2 runs (127 to 133 atoms): 1,142 to 4,477 s each on 32 vCPUs (AMD EPYC).", "single points of a free atom or molecule in VASP, in several spin states (r²SCAN, HSE06) (6 atoms): 497 s on 16 vCPUs (AMD EPYC)."]}